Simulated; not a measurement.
{"formula": "Sc8Ni2Al", "space_group": "C2/m", "property": "orbital make-up of the electronic states", "method": {"name": "r²SCAN, with Löwdin's projections of the states", "program": "our DFT code", "known_error": "In our tests on 61 crystals, our DFT code and VASP agreed within 0.05 eV on a centre and 1 point on a share nine times in ten, but another choice of orbitals often changes a share by 10 to 60% of itself, and typically moves a centre by 0.1 eV, or by 0.3 for an early metal's d and 0.7 for a metal's p."}, "notes": ["Our DFT code projects the states on free atoms' orbitals, made orthogonal by Löwdin's method, and our own script averages over energy, so counts and shares are approximate.", "A shell's centre is the mean energy of the middle 80% of its filled states, over all its element's atoms, and its marks are the means around their 10% and 90% points. Its count includes its share of the bonds, so a formally empty shell has one too.", "Energies are from the Fermi level, and states are counted down to −12 eV, or −17 for Sc 3d and Al 3p. A shell may have gaps between its marks, so its centre is a mean and needn't be a level. Weight in a distant band can pull a mark far out, and the centre too.", "Densities of states are of both spins, and are converged to about 5%, except beside narrow peaks and in dips. Those at the Fermi level are averaged over about 0.1 eV, so beside a steep edge they take in its tail.", "The rest of the states lies in shells that aren't named, such as most elements' outer s, or in no orbital, as between the atoms. Most metals' empty p shells aren't projected on, so their neighbours' counts and shares take in part of that weight.", "The d shell of Sc is wide enough to take in part of the neighbours' states, so its weight in the filled states and at the Fermi level can be too high.", "The remaining notes are on the crystal's structure and ground state.", "r²SCAN can give a metal moments that are too large, or that the real one lacks, and can choose the wrong order."], "values": {"filled_shells": {"Sc 3d": {"electrons_per_atom": 1.9, "centre_eV": -1.33, "lower_mark_eV": -3.0, "upper_mark_eV": -0.2}, "Ni 3d": {"electrons_per_atom": 8.8, "centre_eV": -2.4, "lower_mark_eV": -2.9, "upper_mark_eV": -1.7}, "Al 3p": {"electrons_per_atom": 2.7, "centre_eV": -1.97, "lower_mark_eV": -4.3, "upper_mark_eV": -0.6}}, "states_at_the_fermi_level_per_eV_per_atom": 0.81, "mean_states_per_eV_per_atom_in_ranges_from_the_fermi_level": {"−1.5 to 0 eV": 0.85, "−0.3 to 0 eV": 0.73, "0 to 0.3 eV": 0.93, "0 to 1.5 eV": 1.24}, "shares_at_the_fermi_level_percent": {"Sc 3d": 78, "Ni 3d": 5, "Al 3p": 3, "the rest": 14}, "states_at_the_fermi_level_per_eV_per_atom_of_its_element": {"Sc 3d": 0.87, "Ni 3d": 0.23, "Al 3p": 0.24}}, "structure": {"cell": {"a": 16.444, "b": 3.299, "c": 8.665, "beta": 99.84}, "sites": [["Sc", "4i", 0.1605, 0, 0.5129], ["Sc", "4i", 0.1755, 0, 0.8913], ["Sc", "4i", 0.3616, 0, 0.8147], ["Sc", "4i", 0.4732, 0, 0.3105], ["Ni", "4i", 0.2603, 0, 0.277], ["Al", "2a", 0, 0, 0]], "relaxed_in": "r²SCAN", "starting_structure": "a calculated one from the Alexandria database"}, "ground_state": {"method": "r²SCAN", "program": "our DFT code", "energy_above_hull_meV_per_atom": 74, "magnetic_order": "antiferromagnetic"}, "notes_on_the_results": {"notes": ["Within 1.5 eV of the Fermi level the density of states, per eV and atom and averaged over about 0.1 eV, is highest (1.44) at +0.55 eV. Within 1.5 eV of the Fermi level it is lowest (0.66) at −1.20 eV."]}, "run_times": {"this_property": ["Our DFT code, r²SCAN single point with density of states (22 atoms, 363 k-points, 1,600-point k-mesh for the density of states, spin-polarised): 4.8 min on 16 vCPUs (AMD EPYC)."]}}